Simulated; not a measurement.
{"material": "amorphous Hf₄₁Zr₃₂Al₂₇ oxide", "nominal_atomic_percent": {"Al": 9.42, "Hf": 14.31, "O": 65.1, "Zr": 11.17}, "how_its_cells_were_made": "The learned potential PET-MAD-S 1.6 cooled 6 melts of about 101 atoms (starting temperature 4200 to 4400 K) at 92 to 98 K/ps, with its pressure corrected to DFT's, to 45% of their starting temperature, and then to 300 K in a few ps. VASP, in r²SCAN+rVV10 without spin, then relaxed each glass's atoms and volume at 0 K. Springs kept the hot anions from pairing. So fast a quench leaves more disorder than a real glass has, and the composition may really crystallise or unmix.", "cell": "Number 3 of 6. One cell's values scatter about the glass's.", "atoms_in_the_cell": {"Al": 8, "Hf": 14, "O": 64, "Zr": 12}, "structure": {"method": "A learned potential's quench, last relaxed in r²SCAN+rVV10 by our DFT code.", "cubic_cell_side_angstrom": 10.47, "positions_angstrom": {"Al": [[4.2, 9.26, 8.55], [9.58, 7.0, 8.46], [1.44, 5.51, 9.99], [3.23, 4.02, 7.85], [10.22, 0.18, 5.15], [4.68, 0.96, 3.26], [4.78, 0.86, 6.29], [4.24, 9.48, 1.2]], "Hf": [[9.64, 0.95, 10.38], [8.62, 4.61, 5.53], [8.18, 6.48, 2.61], [3.34, 3.22, 1.63], [2.66, 6.58, 6.84], [10.14, 7.57, 5.65], [3.3, 6.64, 2.5], [8.59, 4.37, 10.28], [8.46, 2.47, 2.87], [6.58, 7.89, 0.11], [6.44, 2.94, 7.53], [7.63, 9.72, 7.53], [1.27, 0.95, 2.18], [6.41, 1.19, 0.25]], "O": [[6.98, 8.05, 3.38], [2.28, 1.62, 0.61], [5.41, 6.57, 9.45], [5.92, 9.0, 8.74], [9.26, 0.56, 6.69], [1.55, 4.19, 0.69], [1.8, 7.32, 5.18], [9.42, 8.63, 7.41], [7.89, 7.39, 9.07], [5.53, 1.77, 9.02], [7.08, 6.01, 0.9], [2.25, 2.59, 8.07], [8.49, 8.32, 1.45], [10.22, 2.25, 1.56], [1.91, 5.18, 3.36], [4.94, 4.32, 8.18], [1.85, 8.2, 2.66], [0.99, 9.48, 6.05], [6.9, 8.1, 6.35], [10.11, 5.57, 9.58], [9.3, 9.05, 4.54], [4.26, 5.02, 1.48], [4.7, 6.83, 6.62], [0.69, 7.01, 7.42], [9.13, 0.92, 3.86], [8.37, 3.02, 6.93], [1.98, 6.78, 0.6], [9.48, 6.17, 4.37], [3.8, 0.26, 7.64], [7.3, 3.2, 4.28], [7.23, 4.63, 8.88], [3.35, 10.36, 2.49], [0.18, 10.11, 1.11], [6.9, 3.2, 0.52], [8.0, 0.27, 9.38], [4.4, 2.76, 3.47], [0.86, 1.75, 5.71], [4.16, 8.12, 3.89], [6.59, 4.75, 6.32], [4.8, 1.6, 1.36], [4.0, 0.28, 4.86], [10.12, 6.35, 1.89], [6.99, 5.65, 4.08], [6.48, 0.69, 6.76], [3.85, 3.37, 10.12], [0.53, 0.6, 8.85], [8.74, 4.37, 1.9], [0.08, 8.21, 9.62], [6.03, 9.74, 0.95], [2.89, 4.56, 6.16], [1.83, 2.7, 3.06], [4.57, 7.75, 1.27], [3.58, 9.92, 10.08], [8.1, 0.93, 1.43], [6.36, 0.46, 3.45], [4.48, 5.7, 4.02], [9.46, 2.77, 9.45], [8.74, 6.16, 6.92], [2.47, 5.42, 8.59], [0.11, 4.14, 6.42], [9.95, 3.56, 4.02], [1.04, 10.46, 3.85], [4.95, 2.64, 6.16], [2.84, 8.31, 7.98]], "Zr": [[1.45, 3.55, 5.05], [0.94, 9.22, 8.05], [0.39, 4.44, 2.3], [0.43, 8.02, 1.15], [6.52, 6.42, 7.69], [5.47, 4.06, 4.6], [3.34, 1.52, 9.37], [5.44, 4.7, 10.24], [7.93, 9.81, 3.0], [5.72, 7.26, 4.75], [10.21, 2.23, 7.39], [2.5, 9.22, 4.4]]}}, "density": {"method": "The volume that VASP's r²SCAN+rVV10 gave after the learned potential's quench.", "known_error": "It was 4% from the measured density (root mean square) in 45 oxide glasses and dense films.", "g_per_cm3": 6.99}, "thermal_conductivity": {"method": "Calculated by the harmonic theory of Allen and Feldman, in r²SCAN+rVV10 without spin, by our plane-wave PAW DFT code. That relaxed the cell's atoms again at its volume, to 0.003 eV/Å, and found its force constants by perturbation theory, at 500 eV and Γ. They were interpolated to 4×4×4 wavevectors, with the long-ranged forces of the Born charges. A mode's diffusivity sums its couplings to the others by the heat flux, and we gave that sum's delta function a Gaussian's standard deviation of 1.2 meV, which is four spacings of the lower half of the modes. The modes have Bose–Einstein statistics, and the structure is frozen at every temperature. Anharmonicity, the long free paths of sound waves, any electrons' heat and a film's interfaces are left out.", "known_error": "It usually reads low, and it failed its check on films. For about 55 bulk oxide glasses at room temperature, it gave a median 0.8 of the measured value, and 0.65 to 1.1 for eight in ten. About a quarter of those were measured as diffusivities, which we multiplied by our own heat capacities. For 19 oxide and nitride films the median was 0.8 too, but that range was 0.5 to 1.6, and it predicted the changes between one laboratory's films no better than assuming none. In–Zn and In–Ga–Zn oxides read 0.45 to 0.75, and no oxide of Hf or Zr could be checked. Other temperatures are nearly unchecked, and the cold values can be much lower still, as Si₃N₄'s was at 100 K.", "at_300_k_w_per_m_k": 0.964, "along_x_y_and_z_at_300_k_w_per_m_k": [0.891, 0.975, 1.02], "by_temperature_w_per_m_k": {"100 K": 0.437, "150 K": 0.63, "200 K": 0.778, "250 K": 0.886, "300 K": 0.964, "400 K": 1.06, "500 K": 1.12, "600 K": 1.15}}, "dielectric_response": {"method": "Perturbation theory in r²SCAN+rVV10 by our DFT code, on a shifted 2×2×2 mesh, with the ions' part from the harmonic modes at Γ. One soft mode can dominate that part in a cell.", "known_error": "These weren't themselves checked against measurements. In 356 oxide cells both constants were a median 2% above those of a method in VASP, whose static constant erred by about 25% against measured oxides. That one was 1.6 to 1.8 times too high for five of nine films with much La or Zr, and only 0.4 to 0.6 of the four highest measured constants, those of Nb₂O₅, SrTa₂O₆, LaLuO₃ and a bismuth borate.", "electronic_dielectric_constant": 4.32, "static_dielectric_constant": 20.7, "mean_born_charges_e": {"Al": 3.03, "Hf": 5.01, "O": -2.42, "Zr": 5.04}}, "run_times": ["r²SCAN+rVV10 relaxation, perturbation theory with a field and Allen–Feldman sums in our DFT code (98 atoms): 633 s on 16 vCPUs (AMD EPYC)."]}